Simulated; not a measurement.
{"formula": "HfPdAg", "space_group": "C2/m", "property": "orbital make-up of the electronic states", "method": {"name": "r²SCAN, with Löwdin's projections of the states", "program": "our DFT code", "known_error": "In our tests on 61 crystals, our DFT code and VASP agreed within 0.05 eV on a centre and 1 point on a share nine times in ten, but another choice of orbitals often changes a share by 10 to 60% of itself, and typically moves a centre by 0.1 eV, or by 0.3 for an early metal's d and 0.7 for a metal's p."}, "notes": ["Our DFT code projects the states on free atoms' orbitals, made orthogonal by Löwdin's method, and our own script averages over energy, so counts and shares are approximate.", "A shell's centre is the mean energy of the middle 80% of its filled states, over all its element's atoms, and its marks are the means around their 10% and 90% points. Its count includes its share of the bonds, so a formally empty shell has one too.", "Energies are from the Fermi level, and states are counted down to −12 eV, or −17 for Hf 5d. A shell may have gaps between its marks, so its centre is a mean and needn't be a level. Weight in a distant band can pull a mark far out, and the centre too.", "Densities of states are of both spins, and are converged to about 5%, except beside narrow peaks and in dips. Those at the Fermi level are averaged over about 0.1 eV, so beside a steep edge they take in its tail.", "The rest of the states lies in shells that aren't named, such as most elements' outer s, or in no orbital, as between the atoms. Most metals' empty p shells aren't projected on, so their neighbours' counts and shares take in part of that weight.", "These states are calculated without spin–orbit coupling, which would split Hf 5d."], "caution": "The crystal's structure or ground state is in some doubt; see the notes after the results.", "values": {"filled_shells": {"Hf 5d": {"electrons_per_atom": 3.0, "centre_eV": -2.7, "lower_mark_eV": -5.8, "upper_mark_eV": -0.5}, "Pd 4d": {"electrons_per_atom": 9.2, "centre_eV": -3.63, "lower_mark_eV": -5.1, "upper_mark_eV": -2.3}, "Ag 4d": {"electrons_per_atom": 9.7, "centre_eV": -5.49, "lower_mark_eV": -6.4, "upper_mark_eV": -4.0}}, "states_at_the_fermi_level_per_eV_per_atom": 0.33, "mean_states_per_eV_per_atom_in_ranges_from_the_fermi_level": {"−1.5 to 0 eV": 0.46, "−0.3 to 0 eV": 0.32, "0 to 0.3 eV": 0.34, "0 to 1.5 eV": 0.45}, "shares_at_the_fermi_level_percent": {"Hf 5d": 56, "Pd 4d": 9, "Ag 4d": 3, "the rest": 32}, "states_at_the_fermi_level_per_eV_per_atom_of_its_element": {"Hf 5d": 0.55, "Pd 4d": 0.09, "Ag 4d": 0.031}}, "structure": {"cell": {"a": 9.38, "b": 3.442, "c": 7.07, "beta": 112.23}, "sites": [["Hf", "4i", 0.0077, 0, 0.2706], ["Pd", "4i", 0.3359, 0, 0.4127], ["Ag", "4i", 0.3343, 0, 0.9215]], "relaxed_in": "r²SCAN", "starting_structure": "a calculated one from the Alexandria database"}, "ground_state": {"method": "r²SCAN", "program": "our DFT code", "energy_above_hull_meV_per_atom": 6, "magnetic_order": "none"}, "notes_on_the_results": {"notes": ["Within 1.5 eV of the Fermi level the density of states, per eV and atom and averaged over about 0.1 eV, is highest (0.77) at +0.85 eV. Within 1.5 eV of the Fermi level it is lowest (0.20) at +0.50 eV.", "The remaining notes are on the crystal's structure and ground state.", "The crystal lies 6 meV per atom above another structure of this formula, one from OQMD in space group Cmcm."]}, "run_times": {"this_property": ["Our DFT code, r²SCAN single point with density of states (6 atoms, 12×12×12 k-mesh, 22×22×22 k-mesh for the density of states): 64 s on 16 vCPUs (AMD EPYC)."]}}